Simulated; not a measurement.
{"formula": "ZnPtF6", "space_group": "R-3", "property": "refractive index and optical absorption", "method": {"name": "r²SCAN by independent particles, moved to HSE06's gap, without excitons, local fields, phonons or spin–orbit coupling", "program": "dft", "known_error": "In our tests on 54 crystals with direct gaps over 1.2 eV, it missed the refractive index measured below the gap by 3% on average, while Abbe numbers were about a quarter too high, and absorption near the edge was often only half the measured."}, "notes": ["If p, d or f levels of Pt form a band edge, spin–orbit coupling mixes them, which can brighten a weak or forbidden transition, though not one that parity forbids.", "If this gap lies between the filled and the empty d levels of Pt, excitations within that shell can absorb light far below it.", "The onsets share the error of HSE06's gap. We have no test on such crystals, and in our tests on nine compounds of Pd, Pt or Ir without moments, none an oxide, fluoride or chloride, HSE06 missed the measured gap by 0.3 eV on average, either way.", "Coordinates of k are in the reciprocal axes of the conventional cell.", "The remaining notes are on the crystal's structure and ground state.", "In our tests on compounds of Rh, Ir, Pd, Pt or Au with oxygen or a halogen, the gap in r²SCAN was typically 30 to 50% narrower than HSE06's, which may itself be too wide.", "With spin–orbit coupling a gap in r²SCAN is usually too narrow, so it needn't be nearer the real one than the gap without."], "caution": "Some of these results are doubtful; see the notes after them.", "values": {"refractive_index_at_long_wavelengths": 1.72, "electronic_permittivity": 2.97, "refractive_index_at_589_nm": 1.75, "refractive_index_at_589_nm_by_polarisation": {"across c": 1.75, "along c": 1.77}, "birefringence_at_long_wavelengths": 0.021, "birefringence_at_589_nm": 0.025, "abbe_number": 33, "onset_of_direct_absorption_at_1_per_μm_eV": 4.66, "onset_above_band_gap_eV": 0.29, "onset_of_direct_absorption_at_10_per_μm_eV": 4.86, "direct_absorption_at_589_nm_per_μm": 0, "efficiency_of_an_ideal_solar_cell_0.5_μm_thick_by_direct_absorption_percent": 0.0}, "structure": {"cell": {"a": 4.971, "c": 13.79}, "sites": [["Zn", "3a", 0, 0, 0], ["Pt", "3b", 0, 0, 0.5], ["F", "18f", 0.0084, 0.3556, 0.2488]], "relaxed_in": "r²SCAN", "starting_structure": "a measured one from the Crystallography Open Database"}, "ground_state": {"method": "r²SCAN", "program": "dft", "energy_above_hull_meV_per_atom": 0, "magnetic_order": "none"}, "notes_on_the_results": {"notes": ["Every transition is moved up by 1.66 eV, which makes the least direct gap 4.37 eV, as in HSE06. That is also its band gap.", "The transition across r²SCAN's least direct gap, at the zone-boundary point k = (0, 0.5, 1), is forbidden or nearly so: its Kane energy 2|p|²/m is under 0.01 eV. No transition at that point up to 3.0 eV higher has a mean Kane energy of 1 eV.", "The polarisations' onsets lie close together: their spread, from where one reaches 1 per μm to where all do, is 0.02 eV.", "Up to 11 eV, the mean ε₂, smoothed, has peaks of 1.6 at 5.0 eV, 3.4 at 6.4 eV, 5.7 at 7.7 eV and 3.4 at 9.7 eV.", "Spin–orbit coupling, which is left out, narrows the least direct gap by 0.09 eV, and may move the onsets by as much."]}, "run_times": {"this_property": ["HSE06 single point with band energies (8 atoms, 98 k-points, bands at 1 k-point): 25 s on 16 vCPUs (AMD EPYC).", "r²SCAN single point with independent-particle optics, 2 runs (8 atoms, 196 k-points): 6 s (1 k-point for the optics, 18 empty bands) and 2.4 min (28 empty bands) on 4 vCPUs (AMD EPYC).", "Together these used 17 vCPU-minutes."]}}